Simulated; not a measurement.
{"formula": "MnCoPdAl", "space_group": "F-43m", "property": "plasma frequency and Fermi velocity", "method": {"name": "r²SCAN", "program": "The DFT code and BoltzTraP2 26.3.1", "known_error": "In our tests on 28 metals, its plasma frequencies missed the measured ones by 13% in the median and were mostly too high, most of all in the magnets Fe and FeSn, at 1.7 and 2.6 times the measured."}, "notes": ["BoltzTraP2 interpolated the bands from 145 irreducible k-points. The sums over the Fermi surface are at 300 K, without spin–orbit coupling. The plasma frequency is Drude's, unscreened. All electrons are taken to have one mean free path λ, which isn't calculated. Correlations that make electrons heavier are left out.", "These are the figures of the magnetic order that is given, and can change much with that order.", "The remaining notes are on the crystal's structure and ground state.", "r²SCAN puts the magnetic metals Cr, Fe and Co too low in energy beside many of their compounds, so one that has been made can seem unstable, most of all where that element is among its competing phases.", "r²SCAN can give a metal moments that are too large, or that the real one lacks, and can choose the wrong order."], "values": {"plasma_frequency_eV": 5.71, "rms_fermi_velocity_1e5_m_per_s": 8.53, "resistivity_times_mean_free_path_1e-16_ohm_m2": 13.6, "spin_polarisation_of_current_percent": 96}, "structure": {"cell": {"a": 5.95}, "sites": [["Mn", "4a", 0, 0, 0], ["Co", "4c", 0.25, 0.25, 0.25], ["Pd", "4d", 0.75, 0.75, 0.75], ["Al", "4b", 0.5, 0.5, 0.5]], "relaxed_in": "r²SCAN", "starting_structure": "a calculated one from the Open Quantum Materials Database"}, "ground_state": {"method": "r²SCAN", "program": "dft", "energy_above_hull_meV_per_atom": 20, "magnetic_order": "ferromagnetic"}, "notes_on_the_results": {"notes": ["The mean plasma frequency is 5.66 eV for the majority spin and 0.78 eV for the minority spin, which add in squares. In these sums the two spins have 0.18 and 0.05 states per eV and atom, with root-mean-square velocities of 9.48 and 2.55 × 10⁵ m/s. With one relaxation time, the current's spin polarisation is 96%, in favour of the majority spin."]}, "run_times": {"this_property": ["r²SCAN single point with band energies, 3 runs (4 atoms, 16×16×16 k-mesh, spin-polarised): from 37 s (bands at 56 k-points) to 38 s (bands at 320 k-points) on 4 vCPUs (Intel Xeon), summing to 1.9 min.", "BoltzTraP2, band interpolation and Boltzmann transport, 2 runs (4 atoms, 7 bands): 13 s (145 irreducible k-points) and 15 s (56 irreducible k-points) on 4 vCPUs (Intel Xeon).", "Together these used 9.4 vCPU-minutes."]}}